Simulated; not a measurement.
{"formula": "BaGa2Se2S2", "space_group": "Cccm", "property": "spin–orbit splittings at the band edges", "method": {"name": "r²SCAN with spin–orbit coupling", "program": "dft", "known_error": "In our tests on 11 semiconductors with no atom heavier than tellurium, r²SCAN's split-off energies were typically 5% under the measured ones (in Carrier and Wei, arXiv:cond-mat/0403409), while its gaps are usually too narrow, and its spin splittings have had only one test against measurement (Sakano et al., arXiv:1205.3005)."}, "notes": ["The bands, and so the gap, were made self-consistent with spin–orbit coupling, with no atom moved.", "The crystal has an inversion, which with time reversal keeps every level twofold, so no band's spins are split.", "Coordinates of k are in the reciprocal axes of the conventional cell.", "The remaining notes are on the crystal's structure and ground state.", "The gap in r²SCAN+rVV10 is typically 20 to 30% too narrow, by our tests."], "values": {"r²SCAN_gap_without_the_coupling_eV": 2.54, "r²SCAN_gap_with_the_coupling_eV": 2.5, "valence_top_at": "Γ", "conduction_bottom_at": "zone-boundary point k = (0, 1, 0)", "valence_spin_splitting_meV": 0, "valence_spin_splitting_coefficient_α_eV_Å": 0, "conduction_spin_splitting_meV": 0, "conduction_spin_splitting_coefficient_α_eV_Å": 0}, "structure": {"cell": {"a": 6.145, "b": 11.006, "c": 11.214}, "sites": [["Ba", "4a", 0, 0, 0.25], ["Ga", "8l", 0.0077, 0.2567, 0], ["Se", "8l", 0.2431, 0.9156, 0], ["S", "8k", 0.25, 0.25, 0.1556]], "relaxed_in": "r²SCAN+rVV10", "starting_structure": "a calculated one, made by putting other elements into a structure from the Materials Project or the Crystallography Open Database and relaxing it with the learned potential PET-OMat"}, "ground_state": {"method": "r²SCAN+rVV10", "program": "dft", "energy_above_hull_meV_per_atom": 11, "magnetic_order": "none"}, "notes_on_the_results": {"notes": ["Without the coupling, neither edge is a threefold level that lies clear of the other bands, so no split-off energy is given."]}, "run_times": {"this_property": ["r²SCAN single point, 2 runs (14 atoms): 13 s (24 k-points) and 26 s (108 k-points) on 4 vCPUs (AMD EPYC).", "r²SCAN single point with band energies (14 atoms, 24 k-points, bands at 50 k-points): 12 s on 16 vCPUs (AMD EPYC).", "r²SCAN single point with band energies (14 atoms, 24 k-points, bands at 8 k-points): 14 s on 4 vCPUs (AMD EPYC).", "r²SCAN+SOC single point with band energies (14 atoms, 24 k-points, with a search for the band edges over many further k-points): 25 s on 16 vCPUs (AMD EPYC).", "Together these used 13 vCPU-minutes."]}}